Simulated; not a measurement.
{"step": "Al(CH3CH(CH2)CH3)2I* → Al(CH3CH(CH2)CH3)2* + I*", "abbreviations": {"CH3CH(CH2)CH3": "isobutyl, C4H9"}, "face": "θ-CuAl₂(101)", "about": "Part of a network of reactions for the thermal atomic layer deposition of CuAl2 on itself. The slab was cut from the crystal at rev-vdW-DF2's lattice (a = 6.044, c = 4.870 Å), and is 6.3 Å thick, with its lowest 42% of atoms held and Al and Cu outermost. In rev-vdW-DF2 its surface energy is 20% above that of the lowest face that was tried, (001), at chemical potentials midway between those of the film's equilibria with its two neighbouring solids. In rev-vdW-DF2's tests of this slab with Cl, CO and an adatom, a finer k-mesh than the energies' moved an energy of adsorption by up to 0.03 eV (2.5%), a wider cell (where the site was the same) by 0.01 eV (1.1%), and more held layers by 0.11 eV (10.4%), where the percentages are of those energies' mean size. By rev-vdW-DF2's static energies this ending would take up more Al even at the film's Al-poor limit, so a lone fragment here binds to a face that would probably be partly covered. The film is taken to be this form of the crystal, though it may grow in another, or be amorphous.", "method": "Plane-wave PAW DFT in our DFT code. rev-vdW-DF2 made the structures and vibrations, from starts that learned potentials proposed, and r²SCAN+rVV10, optB88-vdW and RPBE are single points on those structures. optB88-vdW is close kin to rev-vdW-DF2, so their agreement shows little, and RPBE has no dispersion, so it binds large fragments too weakly. A star marks what is adsorbed. Each fragment is alone in its cell on a clean face, where a film that grows is crowded and rough. Energies are electronic, with no zero-point energy unless they say so. The slab is Al64Cu32, with its lowest 40 atoms held, in a cell of 1.88 nm² by 25 Å, with a dipole correction. Its k-mesh is 2×2 shifted for structures and 2×2 shifted for energies, which are extrapolated from a Gaussian smearing of 0.2 eV. Each energy had a search for lower electronic states. rev-vdW-DF2's also tested for a magnet, and the other methods have spin only where it found one. Wavenumbers are with the slab held still, so by the reduced mass the stretch of a bond to one of its atoms is too low, by up to about half where that atom is much the lighter. Reactants and products are each at their lowest found, and apart, from runs that aren't among those timed here. Free molecules and solids were relaxed in rev-vdW-DF2 too, in cells and meshes of their own, and each method has one cutoff for them and the slab. Atoms count as bonded within 1.22 times the sum of their covalent radii plus 0.1 Å, and hollows of different stacking aren't told apart.", "search": "The learned potential PET-MAD began 18 scans and 40 guesses with the bonds half made, and refined the lowest, which it also tried at 24 other places. Another learned potential climbed from 32 copies of the lowest tops. DFT tried 4 of the lowest paths, and a lower one may exist. Moves between sites and conformers are taken to be faster than the step. One calculator jumped between all these structures, which is the likely cause of any warning on its trajectory's energy.", "known_errors": ["Against 15 barriers of small molecules on Ru, Rh, Ir and NiAl, derived from measurements (three are those of functionals that match molecular beams, one of them RPBE), the mean absolute error was 0.41 eV (46% of the mean size) in rev-vdW-DF2, 0.50 (55%) in r²SCAN+rVV10, 0.35 (39%) in optB88-vdW and 0.16 (18%) in RPBE. On average rev-vdW-DF2 put the 7 from the gas 0.56 eV (77%) too low, the 5 splittings on the surface 0.29 eV (31%) too low and the 3 recombinations 0.28 eV (22%) too high. In rev-vdW-DF2, 29 differences between them of over 0.2 eV (0.87 on average) were 58% off, and 86% had the right sign. So rev-vdW-DF2 missed our pass mark (0.2 eV and 25%, with differences under 50% off and 85% right in sign). RPBE met it. Trends between faces are barely tested. No measured case had a halogen, a precursor or a large ligand, or was on Mo or a silicide.", "In all 26 whole reactions that were checked against tabulated enthalpies (of metal halides, carbonyls and RuO₄), all four methods put the way from the gaseous precursor to the film too far uphill, by a mean 1.6 to 1.9 eV a molecule (47% to 57% of the mean size). Their spread doesn't show this error, and how it's shared among the steps is unknown.", "A random 162 steps were searched again on PET-MAD alone, about three times as hard and from another seed. In rev-vdW-DF2 its top was over 0.1 eV lower (about 14% of a typical barrier) in 24, and that much higher in 11. Only 10 of the lower ones were converged saddles that lead to the products, and those were at most 0.5 eV lower.", "As a test of the program alone, VASP made r²SCAN+rVV10 single points on the same structures for 1099 steps of smaller fragments without spin. Its barriers differed from our DFT code's by a mean 0.004 eV (0.6% of their mean size), and by at most 0.03."], "outcome": "On the lowest proposed path DFT found no saddle, and its start relaxed straight to the products. The top is no stationary point: DFT relaxed it with its reacting coordinates held where PET-MAD's path was highest, and with springs on any other bond within the adsorbate that was about to part.", "reaction_energy_eV": {"rev-vdW-DF2": -0.31, "r²SCAN+rVV10": -0.34, "optB88-vdW": -0.3, "RPBE": -0.24, "range": "0.10 eV, 34% of their mean size (0.04 eV without RPBE)", "signs": "agree"}, "in_rev-vdW-DF2": {"apart": {"Al(CH3CH(CH2)CH3)2I*": "Al to 1 Al and 1 Cu; I to 1 Al and 1 Cu", "Al(CH3CH(CH2)CH3)2*": "Al to 1 Al and 1 Cu", "I*": "I to 1 Al and 1 Cu"}, "along_the_path": {"top": {"eV_against_the_top_on_the_structures_mesh": 0.0, "parting_Al1–I28_Å": 3.15, "bonded": "Al to 1 Al and 1 Cu; I to 1 Al and 1 Cu"}, "after": {"eV_against_the_top_on_the_structures_mesh": -0.04, "parting_Al1–I28_Å": 3.85, "bonded": "Al to 1 Al and 1 Cu; I to 1 Al and 1 Cu"}}, "at_the_top": {"bonds_to_the_slab_Å": {"Al1–Cu(s)": [2.44], "Al1–Al(s)": [3.08], "I28–Al(s)": [2.66], "I28–Cu(s)": [3.0]}, "own_bonds_Å": {"Al1–C2": 1.99, "C2–C5": 1.54, "C5–C7": 1.53, "C5–C11": 1.53, "Al1–C15": 1.99, "C15–C18": 1.54, "C18–C20": 1.53, "C18–C24": 1.53, "Al1–I28": 3.15}, "bader_charge_e": -0.11, "bader_charges_e": {"Al1": 2.01, "C2": -0.67, "C5": 0.08, "C7": 0.02, "C11": 0.02, "C15": -0.68, "C18": 0.09, "C20": 0.02, "C24": 0.02, "I28": -0.64}, "work_function_eV": {"clean": 4.58, "with_it": 4.46}, "d_band_centre_of_the_bonded_atoms_when_clean_eV": -3.3, "largest_move_of_a_slab_atom_Å": 0.24, "wavenumbers_cm-1": "20 22 36 37 46 48 57 60 65 76 104 112 118 143 191 225 243 246 271 274 316 338 376 380 408 415 574 622 653 657 797 807 891 898 928 929 936 939 984 990 1037 1046 1137 1142 1150 1151 1178 1186 1290 1295 1297 1306 1344 1346 1361 1363 1375 1382 1422 1431 1434 1439 1444 1446 1449 1453 2800 2858 2886 2891 2902 2906 2919 2922 2926 2933 2962 2983 2984 2989 2992 2994 2996 2999", "structure_Å": "Al1 0.00 0.00 2.08; C2 1.69 0.44 3.05; H3 2.50 -0.18 2.63; H4 1.57 0.13 4.10; C5 2.08 1.92 2.99; H6 2.14 2.23 1.92; C7 3.46 2.18 3.60; H8 3.47 1.90 4.67; H9 4.23 1.58 3.09; H10 3.75 3.24 3.52; C11 1.02 2.80 3.66; H12 0.90 2.52 4.72; H13 1.29 3.87 3.62; H14 0.03 2.70 3.18; C15 -1.85 0.07 2.79; H16 -2.42 -0.80 2.42; H17 -2.31 0.95 2.28; C18 -2.06 0.21 4.31; H19 -1.47 1.07 4.68; C20 -1.59 -1.04 5.06; H21 -1.76 -0.95 6.14; H22 -2.14 -1.93 4.70; H23 -0.52 -1.23 4.90; C24 -3.54 0.49 4.63; H25 -3.70 0.61 5.71; H26 -4.17 -0.34 4.28; H27 -3.88 1.41 4.13; I28 0.46 -3.11 2.24; Cu(s) 0.01 0.30 -0.35; Al(s) 0.54 -2.02 -0.18; Cu(s) 0.46 -4.70 -0.30"}}, "notes": ["Whatever has over nine atoms other than H is in a wider cell than the rest. Each energy is taken against its own cell's clean slab.", "No barrier was sought between the gas and its adsorbed state.", "In rev-vdW-DF2, r²SCAN+rVV10, optB88-vdW, RPBE the top lies below the reactants or the products, so the barrier is at least the rise to the higher of those."], "run_times": ["a search for a fragment's poses with the learned potential PET-MAD (124 atoms): 996 s on 16 vCPUs (AMD EPYC).", "a search for a step's saddles with the learned potential PET-MAD (124 atoms): 1,208 s on 16 vCPUs (AMD EPYC).", "rev-vdW-DF2 search for a saddle and its ends in our DFT code, with the learned potential PET-MAD choosing the steps, 2 runs (124 atoms): 554 to 987 s each on 16 vCPUs (AMD EPYC).", "rev-vdW-DF2 relaxation of a slab in our DFT code (96 atoms): 142 s on 16 vCPUs (Intel Xeon).", "rev-vdW-DF2 single point on a slab in our DFT code, with a search for lower electronic states, 3 runs (96 to 124 atoms): 40 to 200 s each on 16 vCPUs (AMD EPYC, Intel Xeon).", "r²SCAN+rVV10 single point on a slab in our DFT code, with a search for lower electronic states, 2 runs (96 to 124 atoms): 136 to 478 s each on 16 vCPUs (Intel Xeon).", "optB88-vdW single point on a slab in our DFT code, with a search for lower electronic states, 2 runs (96 to 124 atoms): 31 to 50 s each on 16 vCPUs (AMD EPYC).", "RPBE single point on a slab in our DFT code, with a search for lower electronic states, 2 runs (96 to 124 atoms): 27 to 30 s each on 16 vCPUs (AMD EPYC).", "searches for saddles and their ends with a learned potential, and not DFT (124 atoms): 26 s on one shared H100.", "rev-vdW-DF2 force constants of an adsorbate by finite differences in our DFT code, 5 runs (124 atoms): 611 to 2,291 s each on 16 vCPUs (AMD EPYC, Intel Xeon)."]}